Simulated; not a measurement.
{"formula": "MgRh6P4", "space_group": "P-6m2", "property": "optical response and colour of a metal", "method": {"name": "r²SCAN", "program": "dft", "known_error": "In our tests on 21 metals, its reflectance near 633 nm missed the measured one by 4 percentage points in the median, but by 19 to 28 in copper, TiN and AuAl₂, and in an earlier test by 38 in VN."}, "notes": ["The spectrum is that of independent particles, without local fields or spin–orbit coupling. The free electrons' damping isn't calculated, but taken as 0.1 eV. The transitions between bands are smeared by 0.1 eV, and their lifetimes, which would smooth peaks and dips, are left out.", "A reflectance is a flat surface's at normal incidence, and the colour is that of its mirror reflection in daylight. They and ε are means over polarisations. The film is free-standing and has that mean ε, and the sunlight is AM1.5G. The sphere is far smaller than the wavelength, and a value for a range is a mean over photon energy.", "The lowest plasmon is taken as the first energy at which ε₁ rises through zero with an ε₂ under 2, or under 5 if that zero is sharp. The strongest peak of energy loss can lie far higher. Over 8 eV ε₁ often grazes zero, so the plasmon can be many eV wide, and another zero could have counted. Its energy hasn't been tested against measurement."], "structure": {"cell": {"a": 7.026, "c": 3.532}, "sites": [["Mg", "1a", 0, 0, 0], ["Rh", "3j", 0.5339, 0.4661, 0], ["Rh", "3k", 0.1923, 0.8077, 0.5], ["P", "1c", "1/3", "2/3", 0], ["P", "3k", 0.8135, 0.1865, 0.5]], "relaxed_in": "r²SCAN", "starting_structure": "a measured one from the Crystallography Open Database"}, "values": {"unscreened_plasma_energy_of_free_electrons_eV": 2.69, "polarisation_of_plasmon_and_onset": "none, as they are those of the mean ε", "lowest_plasmon_eV": 20.78, "interband_onset_eV": null, "reflectance_percent": {"450 nm": 47, "550 nm": 45, "633 nm": 49, "650 nm": 50}, "permittivity_at_633_nm": {"ε1": 5.8, "ε2": 19}, "interband_ε2": {"0.5 eV": 40, "0.75 eV": 34, "1 eV": 26, "1.25 eV": 24, "1.5 eV": 17, "2 eV": 18, "3 eV": 17, "5 eV": 10}, "colour_CIELAB": {"L*": 73, "a*": 3, "b*": -1, "C*": 3}, "sunlight_absorbed_by_an_opaque_piece_percent": 49, "daylight_through_a_10_nm_film_percent": 26, "width_of_hyperbolic_range_eV": 0.0, "absorption_of_a_small_sphere_in_water_um2_per_um3": {"400 to 700 nm": 12, "700 to 1350 nm": 5.7}, "mean_interband_ε2_from_800_to_2500_nm": 28}, "ground_state": {"method": "r²SCAN", "program": "dft", "energy_above_hull_meV_per_atom": 32, "magnetic_order": "none"}, "notes_on_the_results": {"notes": ["The DFT code found the electrons' ground state again for the spectrum, with its own PAW datasets, at the structure that an earlier build had relaxed. The spectrum's ε₁ includes, at each photon energy, the part from the empty bands above those that are summed, and from the atoms' cores where their datasets allow that.", "The free electrons' plasma energy is 2.69 eV (2.6 across c and 2.8 along c). The mean ε₁ first rises through zero at 0.85 eV, but with an ε₂ of 29 that is too damped to count as a plasmon. The lowest zero that is sharp, or has little loss, is the plasmon at 20.78 eV.", "The mean ε₂ of the transitions between bands is already over 1 at 0.3 eV, the lowest energy that is looked at, so no onset is given. A clear window, in which it stays under 1 just above the plasmon, is looked for only where the plasmon lies under 5 eV.", "At 633 nm, depending on the polarisation, it reflects 50% across c and 47% along c, a contrast of 3 points.", "The absorption of a small sphere of it in water has no strong, clear peak between 0.5 and 5 eV, but rises to 46 μm² per μm³ by 5 eV. The sphere's plasmon needs ε₁ near −3.5 and a small ε₂.", "From 5.89 eV to 6.38 eV, ε₁ is negative for one polarisation and positive for another, and that is the widest of several such stretches. But to count as hyperbolic it has to be larger in size than ε₂ in both, and no such range is 0.05 eV wide. Within that stretch it comes nearest at 6.00 eV, where ε is 0.43 + 6.8i across c and −0.46 + 7.4i along c.", "ε₁ only grazes zero at the plasmon of 20.78 eV, so a small change in ε₁ would remove that crossing. At energies just above the plasmon it stays under 0.01, and it turns negative again at 20.85 eV. Its widest positive stretch after that is from 22.17 eV to the spectrum's end, at 24.00 eV."]}, "run_times": {"this_property": ["r²SCAN single point with independent-particle optics (11 atoms, 432 k-points, 80 empty bands, k·p interpolation between the k-points): 52 s on 16 vCPUs (Intel Xeon)."]}}